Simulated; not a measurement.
{"formula": "RbLiSbCl6", "space_group": "P312", "property": "effective masses", "method": {"name": "r²SCAN+rVV10 without spin–orbit coupling or phonons, as the bare bands' conductivity masses, averaged over each edge's carriers at 300 K", "program": "The DFT code and BoltzTraP2 26.3.1"}, "notes": ["A carrier's mass is the harmonic mean over directions.", "The distance to the next band is the least at one k-point, among the states within 0.1 eV of the edge.", "The moments are held in their order, which a real crystal may have lost at 300 K. Another order, even of nearly the same energy, can halve or double a heavy mass.", "Values are capped at 50 mₑ. A heavier mass is only rough, and the interpolation's noise can make it far too light.", "The remaining notes are on the crystal's structure and ground state.", "r²SCAN+rVV10 can choose the wrong magnetic order, or give one to a crystal that really has none."], "caution": "Some of these results are doubtful; see the notes after them.", "values": {"electron_mass_mₑ": 6.6, "electron_masses_by_direction_mₑ": {"in the ab plane": 4.7, "along c": 36}, "electron_density_of_states_mass_mₑ": 3.5, "effective_density_of_conduction_states_at_300_K_per_cm3": 1.7e+20, "distance_to_the_next_conduction_band_of_its_spin_eV": 3.61, "hole_mass_mₑ": 32, "hole_masses_by_direction_mₑ": {"in the ab plane": 21, "along c": "over 50"}, "hole_density_of_states_mass_mₑ": 19, "effective_density_of_valence_states_at_300_K_per_cm3": 2.1e+21, "distance_to_the_next_valence_band_of_its_spin_eV": 1.63}, "structure": {"cell": {"a": 6.543, "c": 7.237}, "sites": [["Rb", "1a", 0, 0, 0], ["Li", "1d", "1/3", "2/3", 0.5], ["Sb", "1f", "2/3", "1/3", 0.5], ["Cl", "6l", 0.369, 0.0027, 0.7007]], "relaxed_in": "r²SCAN+rVV10", "starting_structure": "a calculated one from the Alexandria database"}, "ground_state": {"method": "r²SCAN+rVV10", "program": "dft", "energy_above_hull_meV_per_atom": 79, "magnetic_order": "antiferromagnetic", "kind_of_order_is_decided_in_this_method": false}, "notes_on_the_results": {"notes": ["Holes: 21.3 mₑ in the ab plane and 1600 along c, with a harmonic mean of 31.8. Their density-of-states mass, with all bands and valleys, is 19.2 mₑ. At the edge's own wavevector, the next band of its spin lies 1.73 eV lower. Among the states within 0.1 eV of the edge, that vertical distance falls to about 1.63 eV.", "The gap of these bands, 0.36 eV, is well under HSE06's, 0.89, so their edges may be other states than the real ones, or have other shapes.", "The magnetic cell is twice as large as the crystal's primitive cell. That folds the bands, so the next band can be the same one, brought from another wavevector.", "The remaining notes are on the crystal's structure and ground state.", "The magnetic order is undecided, since the lowest states are too close to rank with confidence.", "The gap depends on the order: in r²SCAN+rVV10 and on the same k-points, another state, with a net moment of 1.0 μB per formula unit, has a gap that is 0.13 eV narrower.", "In r²SCAN+rVV10, a gap as narrow as this crystal's is often half the real one, or less.", "By the formula's charges, its Sb has a partly filled s shell, so in the real crystal those ions may split into two valences, and have no moments. In our tests the lowest forms of BaBiO₃, SrBiO₃ and BiO₂ had two Bi sites and no moments."], "on_the_method": {"known_error": "We have no test on magnets or on bands as narrow as its electrons' and holes', whose masses depend strongly on the functional, and whose real carriers often hop as small polarons."}}, "run_times": {"this_property": ["r²SCAN+rVV10 single point with band energies, 4 runs (18 atoms, 96 k-points, spin-polarised): from 24 s (bands at 20 k-points) to 2.7 min (bands at 320 k-points) on 16 vCPUs, summing to 5.7 min.", "BoltzTraP2, band interpolation and Boltzmann transport (18 atoms, 4 bands, 48 irreducible k-points): 3 s on 4 vCPUs (Intel Xeon).", "Together these used 92 vCPU-minutes."]}}